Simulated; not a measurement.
{"formula": "Y5Co2Al", "space_group": "I4/mcm", "property": "Bader charges", "method": {"name": "r²SCAN, with Bader's analysis of the density", "program": "our DFT code", "known_error": "In our tests on over 100 crystals, our DFT code's and VASP's mean charges of an element differed by 0.01 e in the median, and by about 0.3 e at most, in perchlorates, where our DFT code's match a calculation with all the electrons."}, "notes": ["Sites are numbered by element in the order of the structure's list, and are given only where an element's atoms differ by 0.05 e or more.", "A Bader charge is not an oxidation state: in a salt it's usually smaller, and in an alloy it also counts how the atoms share the space.", "Our own script averages the atoms' charges, and gives any maximum of the density on a bond between two like atoms of a non-metal or metalloid to those atoms.", "Electrons between the atoms, as in an electride, count as an atom's unless the density has a maximum there.", "The remaining notes are on the crystal's structure and ground state.", "r²SCAN puts the magnetic metals Cr, Fe and Co too low in energy beside many of their compounds, so one that has been made can seem unstable, most of all where that element is among its competing phases.", "r²SCAN can give a metal moments that are too large, or that the real one lacks, and can choose the wrong order."], "caution": "The crystal's structure or ground state is in some doubt; see the notes after the results.", "structure": {"cell": {"a": 7.607, "c": 13.63}, "sites": [["Y", "4c", 0, 0, 0], ["Y", "16l", 0.1674, 0.6674, 0.1384], ["Co", "8h", 0.3954, 0.8954, 0], ["Al", "4a", 0, 0, 0.25]], "relaxed_in": "r²SCAN", "starting_structure": "a calculated one from the Alexandria database"}, "values": {"mean_charges_e": {"Y": 1.29, "Co": -1.97, "Al": -2.5}, "charges_of_unlike_sites_e": {"Y1": 1.24, "Y2": 1.3}, "mean_basin_volumes_Å3": {"Y": 19.9, "Co": 27.8, "Al": 42.2}}, "ground_state": {"method": "r²SCAN", "program": "our DFT code", "energy_above_hull_meV_per_atom": 46, "magnetic_order": "antiferromagnetic"}, "notes_on_the_results": {"notes": ["The remaining notes are on the crystal's structure and ground state.", "In its magnetic order, a distortion strains the crystal by up to 0.5%, which is averaged out in the structure that is given."]}, "run_times": {"this_property": ["Our DFT code, r²SCAN single point with Bader charges (32 atoms, 128 k-points, spin-polarised): 4.7 min on 16 vCPUs (Intel Xeon)."]}}